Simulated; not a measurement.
{"formula": "Bi2Pt2O7", "space_group": "Fd-3m", "property": "point defect", "of": {"defect": "Pr on Bi's site"}, "method": {"name": "HSE06 supercell at one k-point, with the atoms held where r²SCAN left them after a search in PBEsol, and corrected for its size, with the 4f electrons of Pr held in the core, as many as Pr³⁺ has", "program": "VASP 6.6.1, with our DFT code for the band gap and the permittivities, and pydefect 0.10.1 for the correction", "known_error": "This sort of defect wasn't checked systematically, but donors' levels deeper than 0.1 eV were 0.3 eV from measured ones on average, and anion vacancies' 0.5 eV; any level at which the 4f shell of Pr gains or loses an electron is missing, and so is any charge that needs one."}, "notes": ["The 4f electrons of Pr are held in the core, so any band edge, level or trapping that they would bring is left out.", "An electron that might trap itself beside it wasn't sought. Only the nearest neighbours are listed, so longer bonds may be left out.", "The remaining notes are on the crystal's structure and ground state.", "The ground state's two gaps alone don't show whether spin–orbit coupling has inverted the bands.", "With spin–orbit coupling a gap in r²SCAN is usually too narrow, unless the bands are inverted, so it needn't be nearer the real one than the gap without."], "caution": "The crystal's structure or ground state is in some doubt; see the notes after the results.", "structure": {"origin_choice": 2, "cell": {"a": 10.423}, "sites": [["Bi", "16c", 0, 0, 0], ["Pt", "16d", 0.5, 0.5, 0.5], ["O", "8a", 0.125, 0.125, 0.125], ["O", "48f", 0.4183, 0.125, 0.125]], "relaxed_in": "r²SCAN", "starting_structure": "a calculated one from the Materials Project"}, "values": {"host_band_gap_eV": 2.09, "stable_charges": [0], "transition_levels": []}, "ground_state": {"method": "r²SCAN", "program": "our DFT code", "energy_above_hull_meV_per_atom": 11, "magnetic_order": "none"}, "notes_on_the_results": {"notes": ["Charges from +2 to −2 were calculated, in a supercell of 88 atoms whose images lie 10.4 Å apart. There, at one mean-value k-point, away from Γ, VASP relaxed 15 defect structures with PBEsol, and then, with r²SCAN, the best at each charge that the defect held. A relaxation stops, often at its first step in the second functional, once it is predicted to gain under 4 meV more in the first or 8 meV in the second, and that gain is counted. One that runs out of steps may have up to 50 meV left. The size correction (after Kumagai and Oba) uses a static permittivity of 34.", "VASP then ran HSE06 on one of the defect's structures and on the perfect cell, with the atoms held. Those are the states that were stable in r²SCAN or might become so, and the hybrid hasn't tested any other charge. The valence-band top is the perfect cell's highest level, moved by r²SCAN's step from its k-point to the true top, and the gap of 2.1 eV is HSE06's by our DFT code. These values leave out spin–orbit coupling, which narrows the ground state's gap by 0.25 eV.", "The defect is neutral at every Fermi level, with no level found in the gap. No positive state was found to be stable in the gap. No negative state was found to be stable in the gap.", "Counting from the valence-band top, the study from r²SCAN's energies, in the same gap, has no level in the gap.", "At a charge of 0, it has 8 O at 2.28 to 2.53 Å, where Bi had 8 O at 2.26 to 2.54 Å.", "The remaining notes are on the crystal's structure and ground state.", "In our tests on compounds of Rh, Ir, Pd, Pt or Au with oxygen or a halogen, so narrow a gap in r²SCAN was typically 45 to 65% narrower than HSE06's, which may itself be too wide."]}, "run_times": {"this_property": ["Our DFT code, HSE06 single point (22 atoms, 4×4×4 k-mesh): 23 s on 16 vCPUs (AMD EPYC).", "Our DFT code, r²SCAN single point with band energies (22 atoms, 4×4×4 k-mesh, bands at 4 k-points): 14 s on 4 vCPUs (Intel Xeon).", "Our DFT code, r²SCAN DFPT Γ-point phonons, permittivity and Born charges with their ground state (22 atoms, 5×5×5 k-mesh, further k-points of its own for the field's response): 86 s on 16 vCPUs (AMD EPYC).", "Our DFT code, r²SCAN DFPT Γ-point phonons with their ground state (22 atoms, 7×7×7 k-mesh): 2.9 min on 16 vCPUs (AMD EPYC).", "pydefect, finite-size charge corrections, 12 runs: 2 to 3 s each on 4 vCPUs (AMD EPYC), summing to 30 s.", "Its runs, timed or not, include those on the perfect crystal, and the semilocal search for the defect's structures."]}}